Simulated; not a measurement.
{"formula": "BaCrO4", "space_group": "Pnma", "property": "relaxed structure and ground state", "method": {"name": "PBE+U (U = 2.8 eV on Cr)", "program": "dft", "in_general": "The crystal is relaxed with density functional theory in a plane-wave PAW code, using PBE+U, with spin. That is PBE, a GGA functional, with Dudarev's U of 2.4 eV on V, 2.8 eV on Cr, 3.9 eV on Mn, 3.5 eV on Fe, 3.32 eV on Co, 6.2 eV on Ni, 4.38 eV on Mo and 6.2 eV on W. DFT starts from a learned potential's guess (PET-MAD or PET-OMat) where that lies near the starting structure, and from the starting structure too where the guess goes far. A few collinear magnetic orders are tried wherever a moment survives, and the relaxation keeps the starting symmetry unless such an order, or an order of the orbitals, lowers it. All this is at 0 K, for perfectly ordered crystals, without zero-point energy, spin–orbit coupling or long-range dispersion forces. Each U acts on the metal's d orbitals, made orthogonal to its neighbours' orbitals. The values are those that Wang et al. use (2021, Sci. Rep. 11, 15496), but we refitted V's, Cr's and Fe's to measured enthalpies, since theirs act on other orbitals and are too strong on these. With a U the d electrons can settle in several states. So where a magnetic ion's electrons have a choice of orbitals, or a magnet has little or no gap, the DFT code searches for the lowest state within the cell. Where its orbitals have less symmetry than the crystal, the atoms are free to follow.", "caveats": ["The reference energies of O₂, F₂, Cl₂ and each metal with a U, and most values of U, were fitted to measured formation enthalpies, which may have included this crystal's."]}, "values": {"volume_Å3_per_atom": 16.04, "density_g_per_cm3": 4.37, "formation_energy_eV_per_atom": -2.515, "band_gap_eV": 2.87, "least_direct_gap_eV": 2.91, "magnetic_order": "none"}, "structure": {"cell": {"a": 9.129, "b": 5.683, "c": 7.419}, "sites": [["Ba", "4c", 0.1828, 0.25, 0.1552], ["Cr", "4c", 0.0572, 0.25, 0.6907], ["O", "4c", 0.1817, 0.25, 0.5303], ["O", "4c", 0.3899, 0.25, 0.8905], ["O", "8d", 0.0799, 0.0123, 0.8184]], "relaxed_in": "PBE+U (U = 2.8 eV on Cr)", "starting_structure": "a calculated one from the Materials Project", "before_relaxation": {"space_group": "Pnma", "cell": {"a": 9.153, "b": 5.537, "c": 7.364}, "sites": [["Ba", "4c", 0.1839, 0.25, 0.1549], ["Cr", "4c", 0.0573, 0.25, 0.6943], ["O", "4c", 0.1804, 0.25, 0.5324], ["O", "4c", 0.3895, 0.25, 0.8832], ["O", "8d", 0.0817, 0.0083, 0.8226]]}}, "notes_on_the_results": {"notes": ["Relaxed BaCrO₄: space group Pnma, 24 atoms in the primitive cell, 16.04 Å³ per atom, 4.37 g/cm³", "Neighbours: Ba has 12 O at 2.73 to 3.40 Å. Cr has 4 O (1 at 1.64, 1 at 1.65 and 2 at 1.66 Å) [CrO₄ tetrahedron]. O1 has 1 Cr at 1.65 Å and 3 Ba (1 at 2.78 and 2 at 3.23 Å). O2 has 1 Cr at 1.64 Å and 3 Ba (1 at 2.73 and 2 at 3.40 Å). O3 has 1 Cr at 1.66 Å and 3 Ba (1 at 2.83, 1 at 2.89 and 1 at 2.99 Å). The shortest Ba–Cr distance is 3.63 Å.", "Formation energy: −2.515 eV per atom, from bcc Ba (space group Im-3m), Cr's fitted energy and O₂'s fitted energy.", "Magnetism: no moments survive from a start with parallel spins.", "Occupations of the d shells' natural orbitals, out of 1 for each spin, with U = 2.8 eV on Cr: Cr, 0.45 × 3, 0.44, 0.43 in both spins.", "Band gap (PBE+U): 2.87 eV, indirect, from the zone-boundary point k = (0.5, 0, 0.5) to Γ. The least direct gap is 2.91 eV, at Γ. Here k is in the reciprocal axes of the conventional cell."]}, "run_times": {"this_calculation": ["PBE+U single point, 2 runs (24 atoms): 48 s (96 k-points) and 64 s (24 k-points, spin-polarised) on 4 vCPUs (Intel Xeon).", "PBE+U relaxation (24 atoms, 24 k-points, 8 steps): 2.0 min on 4 vCPUs (Intel Xeon).", "PBE+U single point with band energies, 2 runs (24 atoms, 96 k-points): 9 s (bands at 21 k-points) and 12 s (bands at 55 k-points) on 16 vCPUs (AMD EPYC).", "Together these used 21 vCPU-minutes."]}}